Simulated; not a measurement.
{"formula": "SrCr2O4", "space_group": "Pmmn", "property": "a calculation that gave no result", "of": {"calculation": "a search for hops in a learned potential", "settings": {"ion": "Sr", "by": "interstitial"}}, "method": {"name": "a search for hops in a learned potential, for the crystal as relaxed in r²SCAN+U (U = 1 eV on Cr)", "program": "UPET 0.3.1, and the DFT code"}, "notes": ["The remaining notes are on the crystal's structure and ground state.", "In our tests on oxides, the gap in r²SCAN with a U missed measured ones by 0.5 eV on average, and was about as often too wide as too narrow.", "r²SCAN+U can choose the wrong magnetic order, or give one to a crystal that really has none."], "caution": "The crystal's structure or ground state is in some doubt; see the notes after the results.", "structure": {"origin_choice": 2, "cell": {"a": 5.88, "b": 11.648, "c": 5.133}, "sites": [["Sr", "2a", 0.25, 0.25, 0.1387], ["Sr", "2b", 0.25, 0.75, 0.4557], ["Cr", "4c", 0, 0, 0], ["Cr", "4e", 0.25, 0.0068, 0.5036], ["O", "4e", 0.25, 0.0915, 0.8346], ["O", "4e", 0.25, 0.5849, 0.1731], ["O", "8g", 0.003, 0.594, 0.6662]], "relaxed_in": "r²SCAN+U (U = 1 eV on Cr)", "starting_structure": "a measured one from the Crystallography Open Database"}, "ground_state": {"method": "r²SCAN+U", "program": "dft", "energy_above_hull_meV_per_atom": 0, "magnetic_order": "antiferromagnetic"}, "notes_on_the_results": {"notes": ["No barrier is given for interstitial Sr, since the search in the learned potential failed to reach the saddle of a hop that may decide the barrier. So DFT had no sound path to calculate. The search ran in the learned potential PET-OMat, in a supercell of 56 atoms that repeats every 7.8 Å, with the crystal's lattice held. The interstitial and its saddles were then relaxed again in a cell of 224 atoms (15.5 Å), whose energies are given. The potential has no notion of charge. The interstitial can rest in several forms. Form A is spread out, with 3 Sr atoms off their sites in place of 2, whose sites span 3.60 Å. Form B, which is 0.40 eV higher, is spread out, with 4 Sr atoms off their sites in place of 3, whose sites span 5.13 Å. Form C, which is 0.11 eV lower, is a pair of Sr atoms 2.93 Å apart that share one Sr2 site. Energies are counted from the interstitial's lowest form. The interstitial's lowest hops are one from form C to form A, in which 4 atoms move, but not in step, by 2.89, 2.13, 1.59 and 1.55 Å, with its saddle at 0.28 eV (1.09 in the smaller cell); one from form C to form A, in which 4 atoms move, but not in step, by 2.73, 1.64, 1.60 and 1.55 Å, at 0.48 eV (1.09 in the smaller cell); one from form C to form A, in which 4 atoms move, but not in step, by 2.78, 1.64, 1.59 and 1.47 Å, at 0.49 eV (1.09 in the smaller cell); one from form B to form B, in which 4 atoms move, but not in step, by 2.03, 2.03, 1.61 and 1.61 Å, at 0.50 eV in the smaller cell; one from form A to form A, in which 5 atoms move, but not in step, by 2.78, 2.13, 1.64, 1.55 and 1.55 Å, at 0.56 eV (2.66 in the smaller cell). A saddle that is given only for the smaller cell couldn't be followed into the larger. Of 21 candidate hops, 12 were followed to a saddle. As the potential relaxes them, without DFT, the hops that it followed to a saddle cross the crystal in the ac plane at 0.48 eV, which fails a check and may be far off. That figure doesn't count as a value. Halfway along, and roughly relaxed by the potential in the smaller cell, one hop whose saddle wasn't reached lies at 0.13 eV. The search broke down there, so that is no result. Every barrier, place, length and energy here, but the perfect crystal's, comes from structures that the learned potential relaxed and DFT didn't. Fixed settings of the search for hops, unless a run says otherwise: BFGS relaxes the defect's forms to 0.015 eV/Å or for 150 steps, whichever comes first. Each hop is first relaxed halfway along, in up to 5 of the roomiest ways past the atoms in between. Only hops that may bear on a barrier, and a few more, get a band, by one of those ways. Another way gets one only if its middle lies below that band's top, so a lower way can be missed. A band starts with 5 to 9 images between its ends, and has springs of 1 eV/Å² and the improved tangent. FIRE moves it to 0.3 eV/Å or for 25 steps, and then, with its top image climbing and looser limits for the others, to 0.04 eV/Å or for 80 steps. A band that passes a resting place is split there. A top image that hasn't settled is then moved on its own, by BFGS. A hop is given up if its ends relax to other places, if over 0.12 eV/Å is left on its top image, or if an atom jumps over 2.2 Å between images. In a larger cell BFGS relaxes each form and saddle to 0.01 eV/Å or for 110 steps, with a saddle kept from moving along its unstable mode, or along its band if none is found. It counts as lost there if its fastest atom's distance to one of its 4 nearest neighbours changes by over 0.3 Å. Any band still running 120 minutes into the search is stopped, and so is any relaxation at 180 minutes. Fixed settings of the denser bands in PET-OMat: up to 12 hops that still have no saddle, and may decide the easiest path or the barrier that was asked for, get such bands from two starts, and keep the lower. Those have 7 to 35 images between their ends, whatever number the run has set, and springs of 5 eV/Å². FIRE moves them whole for up to 250 steps, and only then do their top images climb, by BFGS. They are given up 220 minutes into the search, and in this potential the search's other two limits on time are 180 minutes longer than usual. Within one search, any second potential only recalculates the energies, with no atom moved, and its figures aren't given here.", "The remaining notes are on the crystal's structure and ground state.", "In its magnetic order, a distortion shifts atoms by up to 0.04 Å, which is averaged out in the structure that is given."]}, "run_times": {"this_calculation": ["The learned potential PET-OMat, relaxations and nudged elastic bands for an interstitial's hops, then single points of the smaller cell in MACE-MPA-0 (57 atoms, at least 12 paths, minima and saddles relaxed again with 225 atoms): 2.2 h on 16 vCPUs (AMD EPYC)."]}}